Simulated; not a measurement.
{"formula": "W3MoS8", "space_group": "P-6m2", "property": "point defect", "of": {"defect": "S vacancy", "site": ["S", "2h", "1/3", "2/3", 0.4376]}, "method": {"name": "DD-RSH-CAM supercell at one k-point, with the atoms held where r²SCAN+rVV10 left them after a search in PBEsol, and corrected for its size", "program": "VASP 6.6.1, with our DFT code for the band gap and the permittivities, and pydefect 0.10.1 for the correction", "known_error": "Seven anion vacancies' levels were 0.2 eV from measured ones on average."}, "caution": "Some of these results are doubtful; see the notes after them.", "values": {"host_band_gap_eV": 1.39, "stable_charges": [0, -1], "transition_levels": [{"charges": "0/-1", "above_valence_band_eV": 0.98, "below_conduction_band_eV": 0.41}]}, "structure": {"cell": {"a": 3.171, "c": 24.954}, "sites": [["W", "1a", 0, 0, 0], ["W", "2h", "1/3", "2/3", 0.2503], ["Mo", "1b", 0, 0, 0.5], ["S", "2g", 0, 0, 0.1876], ["S", "2g", 0, 0, 0.3129], ["S", "2h", "1/3", "2/3", 0.0626], ["S", "2h", "1/3", "2/3", 0.4376]], "relaxed_in": "r²SCAN+rVV10", "starting_structure": "a calculated one from the Alexandria database"}, "ground_state": {"method": "r²SCAN+rVV10", "program": "our DFT code", "energy_above_hull_meV_per_atom": 0, "magnetic_order": "none"}, "notes_on_the_results": {"notes": ["Charges from +2 to −2 were calculated, in a supercell of 108 atoms whose images lie 9.5 Å apart. There, at one mean-value k-point, away from Γ, VASP relaxed eleven defect structures with PBEsol, and then, with r²SCAN+rVV10, the best at each charge that the defect held. A relaxation stops, often at its first step in the second functional, once it is predicted to gain under 4 meV more in the first or 8 meV in the second, and that gain is counted. One that runs out of steps may have up to 50 meV left. The size correction (after Kumagai and Oba) uses a static permittivity taken as 5.5 to 13.7 by axis. In our DFT code's perturbation theory with r²SCAN a polar vibration is too near zero in frequency to fix the permittivity, and that vibration is taken as real and very soft. Of three sites it is on the one that is lowest at a charge of +2, by 0.19 and 0.21 eV in PBEsol. Its other charges were started only there, and on another site its levels may differ. Of the four sites that S has, only three were calculated.", "VASP then ran DD-RSH-CAM on two of the defect's structures and on the perfect cell, with the atoms held. Those are the states that were stable in r²SCAN or might become so, and the hybrid hasn't tested any other charge. The valence-band top is the perfect cell's highest level, moved by r²SCAN's step from its k-point to the true top, and the gap of 1.4 eV is DD-RSH-CAM's by our DFT code. These values leave out spin–orbit coupling, which narrows the ground state's gap by 0.02 eV. DD-RSH-CAM's share of exact exchange falls from 100% at short range to 9% at long range, which is the inverse of the crystal's electronic permittivity, and is half way between at 0.3 Å. Where a band edge is made of d levels whose shell isn't full, DD-RSH-CAM's gap can be far too wide: by 1 to 3 eV in the monoxides from MnO to NiO (Liu et al., 2020, J. Phys.: Condens. Matter 32, 015502). In our tests it is 0.7 eV too wide in TiO₂, whose shell is empty, and in LiCoO₂, whose cobalt has no moment, it is 6.5 eV where HSE06 gives 4.2.", "As the Fermi level rises through the gap, the defect's charge goes from 0 to −1. (0/−1) lies 0.98 eV above the valence-band top and 0.41 eV below the conduction-band bottom. No positive state was found to be stable in the gap.", "Counting from the valence-band top, the study from r²SCAN+rVV10's energies, in HSE06's gap of 1.3 eV, has (0/−1) at 0.89 eV. That puts (0/−1) 0.42 eV below HSE06's conduction-band bottom.", "At a charge of 0, its 3 nearest Mo (at first 2.40 Å away) move by under 0.05 Å on average. At a charge of −1, with one unpaired electron and 85% of the atoms' spin on three Mo, its 3 nearest Mo (at first 2.40 Å away) move by under 0.05 Å on average.", "The remaining notes are on the crystal's structure and ground state.", "The crystal's relaxation began in space group P3m1 with 12 atoms in the primitive cell, and ended within 0.03 Å of the higher symmetry of space group P-6m2.", "At its size, the gap in r²SCAN+rVV10 is typically 20 to 40% too narrow, by our tests, and can be under half the real one."]}, "run_times": {"this_property": ["Our DFT code, r²SCAN DFPT permittivity and Born charges with their ground state (12 atoms, 162 k-points, further k-points of its own for the field's response): 23 s on 16 vCPUs (AMD EPYC).", "Our DFT code, RPA@r²SCAN dielectric matrix at one q-point with its ground state (12 atoms, 9 k-points, 906 empty bands, 150 eV screening cutoff): 31 s on 16 vCPUs (AMD EPYC).", "Our DFT code, DD-RSH-CAM single point, 2 runs (12 atoms, 162 k-points): 1.7 to 2.2 min each on 16 vCPUs (AMD EPYC).", "Our DFT code, DD-RSH-CAM's screened stand-in single point with band energies (12 atoms, 162 k-points, bands at 1 k-point): 2.2 min on 16 vCPUs (AMD EPYC).", "Our DFT code, r²SCAN single point, 2 runs (12 atoms): 5 s (49 k-points) and 11 s (288 k-points) on 4 vCPUs (AMD EPYC).", "Our DFT code, r²SCAN single point with band energies (12 atoms, 200 k-points, bands at 91 k-points): 14 s on 16 vCPUs (AMD EPYC).", "Our DFT code, r²SCAN single point with band energies, 2 runs (12 atoms): 11 s (200 k-points, bands at 13 k-points) and 15 s (162 k-points, bands at 4 k-points) on 4 vCPUs (AMD EPYC).", "Our DFT code, HSE06 single point with band energies (12 atoms, 162 k-points, bands at 1 k-point): 70 s on 16 vCPUs (AMD EPYC).", "Our DFT code, HSE06 single point (12 atoms, 162 k-points): 68 s on 16 vCPUs (AMD EPYC).", "Our DFT code, r²SCAN DFPT Γ-point phonons, permittivity and Born charges with their ground state (12 atoms, 162 k-points, further k-points of its own for the field's response): 60 s on 16 vCPUs (AMD EPYC).", "pydefect, finite-size charge corrections, 12 runs: 2 to 4 s each on 4 vCPUs, summing to 34 s.", "Its runs, timed or not, include those on the perfect crystal, and the semilocal search for the defect's structures."]}}